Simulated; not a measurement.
{"material": "amorphous SiO₂/largely crystalline HfO₂ with an oxide layer of 75% La and 25% Hg", "family": "dipole layers between amorphous silica and largely crystalline hafnia", "design": {"dopant": "La", "codopant": "Hg", "share": 25}, "added_cations_1e14_per_cm2": {"Hg": 1.81, "La": 5.44}, "method": "Learned potentials made this structure. NEP89 quenched the two films, and PET-MAD relaxed them, and then, with every mass set to 25 u, melted the middle of the stack at 5000 K, held it at 3200 K for 4.5 ps, cooled it to 1400 K in 9 ps and then to 100 K, and relaxed it. r²SCAN at 500 eV (PAW, Γ point, dipole correction) then relaxed it for up to 12 steps, towards 0.12 eV/Å. Atoms tagged 0 stayed where the potentials put them, and those tagged 2 moved as one body. The undoped stacks' and crystalline oxides' values were calculated beforehand in the DFT code, with the same PAW files. A threshold shift is the vacuum step of a blank, which is the same stack with a layer of HfO₂, less this stack's.", "check_against_measurements": "This method missed its check: for six elements, differences between mean shifts were 0.32 V off, where 0.25 was allowed and predicting no change gives 0.44. That supports a large change's direction, and not its size. The other quantities are unchecked. No measured shift was compared for Hg.", "limits": "There is no silicon channel, gate metal or fixed charge, and the layer was put at the interface by hand. The potentials have no explicit long-range electrostatics. PET-MAD's energies favour large dipoles more than r²SCAN's do, so it probably exaggerates differences between layers. The slab's free faces can set its gap. The melt's height is fixed by an assumed volume for each oxide, which the added thickness mostly repeats.", "note": "This is one small glass. Its step scatters from glass to glass by 0.6 to 1.2 V, depending on the layer, so only the mean of many is a prediction. A state's shares are as the DFT code divides it among the atoms, and another division would give other shares.", "zero_of_the_shifts": "The blank only adds HfO₂ to HfO₂, which should shift nothing, yet its vacuum step lies 0.26 ± 0.05 V from that of the stack with no layer, for an unknown cause. So the zero of these shifts is unsure by about that much, and those from the blank were mostly more negative than the measured ones.", "threshold_shift_of_all_cells_V": {"mean": -0.756, "standard_error": 0.068, "cells": 102, "mean_from_the_stack_with_no_layer": -0.483}, "r2SCAN": {"vacuum_step_hafnia_less_silica_eV": -1.23, "slab_gap_eV": 3.776, "highest_filled_state_shares": {"O": 0.95, "Si": 0.0, "Hf": 0.05, "Hg": 0.0, "La": 0.0}, "lowest_empty_state_shares": {"O": 0.54, "Si": 0.03, "Hf": 0.03, "Hg": 0.33, "La": 0.07}, "threshold_shift_V": -0.472, "largest_force_left_eV_per_angstrom": 0.075, "dopants": {"Hg": {"effective_coordination_number": 2.06, "oxygen_bond_angstrom": 2.011, "share_of_its_oxygens_on_Si": 0.5, "share_of_its_oxygens_on_Hf": 0.25}, "La": {"effective_coordination_number": 5.37, "oxygen_bond_angstrom": 2.42, "share_of_its_oxygens_on_Si": 0.39, "share_of_its_oxygens_on_Hf": 0.64}}, "Si_O_Si_bridges": 43, "oxygens_on_one_Si": 10, "O_O_bonds": 0}, "structure_from_the_learned_potentials": {"cell_angstrom": [10.5, 10.5, 29.0], "elements": "O O O O O Si Si Si Si O Si Si O O O O O O O O Si Si O O Si Si O O O O Si O O Si Si O O Si O O Si Si Si Si O Si O O O O O O Si Si O O O Si O O O O O Si O O O O O Si O O Hf O Hf Hf Hf Hf O O O O O O O O O O O Hf O O O O O O O O O O O O O O Hf Hf Hf O O O O O Hf Hf Hf O O O O O Hf Hf Hf Hf Hf Hf O Hf O Hf Hf O O O O O Hf Hf O O Hf O O O O O Hg O La O O O La La O La La O Hg La O O O", "tags": "0110100111100100111001010110001111000011111110111000011100000000001110012211112111212112212221211212122112122121212112121221222211221111212221121111111111111111111", "positions_angstrom": [[1.5, 6.109, 8.436], [0.223, 1.517, 11.54], [1.517, 9.78, 11.431], [9.453, 1.032, 5.109], [0.381, 7.614, 12.434], [4.208, 8.184, 6.114], [9.647, 2.476, 5.904], [7.841, 8.25, 14.421], [0.261, 8.726, 11.306], [3.887, 9.256, 10.434], [7.482, 3.9, 9.327], [3.072, 6.487, 8.302], [7.533, 4.379, 7.805], [7.917, 7.586, 12.911], [8.498, 3.562, 5.49], [2.8, 2.696, 7.428], [2.175, 1.384, 9.727], [8.968, 5.065, 12.279], [5.636, 7.67, 11.507], [9.347, 2.106, 7.467], [7.524, 4.675, 6.219], [8.837, 5.135, 10.682], [7.769, 8.031, 7.548], [2.828, 1.255, 12.286], [6.704, 9.218, 7.578], [0.171, 6.973, 8.813], [9.463, 9.69, 11.636], [3.265, 4.152, 5.344], [8.193, 6.123, 5.834], [9.105, 8.671, 5.308], [1.692, 0.857, 11.173], [5.868, 2.822, 12.411], [9.204, 0.636, 9.578], [6.505, 1.926, 11.267], [9.963, 10.041, 5.62], [0.976, 9.902, 5.101], [5.645, 8.907, 6.392], [2.952, 1.328, 8.293], [5.682, 0.563, 10.933], [3.48, 9.464, 14.165], [6.276, 7.224, 12.897], [4.085, 7.706, 10.963], [9.309, 0.734, 11.164], [3.036, 0.461, 13.717], [9.756, 6.133, 9.836], [2.338, 2.895, 5.871], [9.581, 5.892, 19.038], [3.761, 6.695, 9.746], [7.25, 5.261, 10.252], [3.351, 7.867, 7.467], [0.69, 3.065, 5.739], [9.98, 10.101, 7.242], [4.397, 5.188, 5.982], [4.989, 10.229, 9.736], [5.977, 9.187, 9.011], [5.844, 3.464, 15.512], [5.934, 4.643, 5.779], [2.359, 10.478, 5.716], [3.961, 5.355, 7.55], [3.424, 9.337, 5.294], [2.252, 0.192, 7.348], [2.692, 1.472, 5.121], [4.458, 0.77, 8.556], [8.807, 7.499, 6.441], [10.143, 7.243, 7.304], [4.354, 6.725, 5.367], [0.398, 8.303, 9.719], [9.002, 3.663, 9.941], [6.567, 2.661, 9.781], [9.003, 0.622, 8.024], [7.481, 0.161, 7.594], [8.251, 9.67, 15.115], [4.035, 5.062, 23.47], [5.185, 3.311, 23.895], [7.834, 4.711, 19.122], [3.359, 1.282, 19.899], [9.417, 6.599, 17.056], [1.803, 4.734, 16.265], [10.435, 3.321, 23.899], [1.646, 10.328, 20.266], [4.116, 9.956, 19.607], [1.261, 3.282, 20.211], [2.743, 3.319, 23.846], [3.222, 3.37, 16.243], [5.506, 5.063, 22.081], [6.66, 0.056, 20.29], [9.108, 3.203, 19.583], [5.505, 8.564, 22.079], [10.432, 10.32, 23.894], [3.887, 6.894, 17.439], [7.99, 10.318, 23.844], [8.032, 8.568, 21.887], [5.506, 1.566, 22.076], [9.271, 8.444, 17.75], [2.74, 10.316, 23.842], [0.136, 0.908, 16.872], [1.53, 0.436, 14.428], [2.784, 1.571, 21.887], [7.954, 5.225, 17.18], [2.783, 8.57, 21.882], [7.116, 0.001, 17.585], [5.182, 10.315, 23.892], [5.18, 6.813, 23.894], [1.414, 6.9, 20.274], [0.879, 5.123, 19.476], [1.371, 10.321, 22.369], [2.551, 8.579, 19.79], [8.034, 5.067, 21.889], [10.431, 6.817, 23.895], [2.114, 1.548, 18.427], [7.989, 6.821, 23.845], [1.979, 4.624, 14.084], [6.624, 3.315, 22.369], [7.576, 1.668, 19.565], [1.374, 3.321, 22.371], [2.447, 8.426, 17.753], [6.587, 6.236, 20.01], [8.035, 1.57, 21.888], [4.535, 1.098, 17.308], [7.992, 3.318, 23.846], [0.204, 2.16, 18.676], [4.033, 8.564, 23.467], [9.283, 8.568, 23.472], [4.797, 5.079, 19.966], [6.62, 6.814, 22.37], [9.286, 5.067, 23.473], [2.739, 6.82, 23.838], [4.038, 1.564, 23.47], [2.319, 5.533, 18.138], [4.984, 3.068, 17.302], [6.622, 10.316, 22.369], [0.255, 8.57, 22.082], [5.198, 8.364, 17.092], [6.542, 3.537, 20.323], [3.261, 6.196, 15.721], [0.446, 3.875, 17.634], [9.287, 1.57, 23.474], [8.988, 10.228, 17.111], [0.256, 1.573, 22.083], [2.784, 5.065, 21.885], [1.369, 6.819, 22.366], [4.107, 1.356, 14.513], [9.254, 0.714, 18.96], [0.255, 5.069, 22.08], [4.163, 3.136, 19.439], [5.896, 5.766, 13.448], [0.197, 1.949, 14.488], [4.115, 7.063, 19.599], [7.642, 4.662, 14.722], [3.223, 7.202, 12.206], [9.465, 3.435, 14.757], [6.923, 2.813, 18.039], [6.222, 8.671, 19.198], [2.068, 7.5, 14.003], [0.461, 6.296, 15.897], [5.69, 10.278, 15.668], [4.297, 3.725, 13.825], [6.153, 8.326, 14.229], [0.301, 4.836, 13.028], [2.428, 0.142, 16.721], [5.081, 5.161, 17.977], [8.3, 7.059, 15.396], [8.017, 1.464, 11.774]]}, "structure_after_r2SCAN": {"cell_angstrom": [10.5, 10.5, 29.0], "elements": "O O O O O Si Si Si Si O Si Si O O O O O O O O Si Si O O Si Si O O O O Si O O Si Si O O Si O O Si Si Si Si O Si O O O O O O Si Si O O O Si O O O O O Si O O O O O Si O O Hf O Hf Hf Hf Hf O O O O O O O O O O O Hf O O O O O O O O O O O O O O Hf Hf Hf O O O O O Hf Hf Hf O O O O O Hf Hf Hf Hf Hf Hf O Hf O Hf Hf O O O O O Hf Hf O O Hf O O O O O Hg O La O O O La La O La La O Hg La O O O", "tags": "0110100111100100111001010110001111000011111110111000011100000000001110012211112111212112212221211212122112122121212112121221222211221111212221121111111111111111111", "positions_angstrom": [[1.5, 6.109, 8.436], [0.183, 1.622, 11.484], [1.537, 9.906, 11.418], [9.453, 1.032, 5.109], [0.467, 7.721, 12.373], [4.208, 8.184, 6.114], [9.647, 2.476, 5.904], [8.049, 8.689, 14.226], [0.295, 8.829, 11.251], [3.868, 9.257, 10.401], [7.497, 3.938, 9.342], [3.072, 6.487, 8.302], [7.533, 4.379, 7.805], [8.059, 7.868, 12.782], [8.498, 3.562, 5.49], [2.8, 2.696, 7.428], [2.126, 1.451, 9.674], [9.09, 5.228, 12.265], [5.699, 7.778, 11.46], [9.347, 2.106, 7.467], [7.524, 4.675, 6.219], [8.859, 5.202, 10.682], [7.769, 8.031, 7.548], [2.79, 1.525, 12.184], [6.704, 9.218, 7.578], [0.192, 7.014, 8.805], [9.499, 9.774, 11.619], [3.265, 4.152, 5.344], [8.193, 6.123, 5.834], [9.105, 8.671, 5.308], [1.662, 0.991, 11.138], [5.76, 2.817, 12.36], [9.167, 0.664, 9.575], [6.468, 1.949, 11.241], [9.963, 10.041, 5.62], [0.976, 9.902, 5.101], [5.645, 8.907, 6.392], [2.952, 1.328, 8.293], [5.69, 0.56, 10.908], [3.837, 9.878, 13.834], [6.429, 7.515, 12.86], [4.13, 7.727, 10.963], [9.284, 0.81, 11.153], [3.095, 0.782, 13.606], [9.75, 6.199, 9.811], [2.338, 2.895, 5.871], [9.878, 6.575, 18.894], [3.767, 6.695, 9.756], [7.265, 5.299, 10.266], [3.351, 7.867, 7.467], [0.69, 3.065, 5.739], [9.98, 10.101, 7.242], [4.397, 5.188, 5.982], [4.984, 10.221, 9.726], [5.972, 9.177, 9.003], [6.128, 3.745, 15.346], [5.934, 4.643, 5.779], [2.359, 10.478, 5.716], [3.961, 5.355, 7.55], [3.424, 9.337, 5.294], [2.252, 0.192, 7.348], [2.692, 1.472, 5.121], [4.458, 0.77, 8.556], [8.807, 7.499, 6.441], [10.143, 7.243, 7.304], [4.354, 6.725, 5.367], [0.435, 8.369, 9.678], [9.018, 3.719, 9.959], [6.574, 2.699, 9.769], [9.003, 0.622, 8.024], [7.481, 0.161, 7.594], [8.502, 10.152, 14.809], [4.298, 5.757, 23.306], [5.448, 4.006, 23.731], [8.154, 5.409, 19.041], [3.61, 1.982, 19.739], [9.706, 7.221, 16.888], [2.045, 5.261, 16.136], [10.698, 4.016, 23.735], [1.867, 11.024, 20.082], [4.322, 10.626, 19.434], [1.562, 3.926, 20.068], [3.006, 4.013, 23.682], [3.596, 4.066, 16.153], [5.768, 5.757, 21.917], [6.904, 0.756, 20.109], [9.423, 3.871, 19.493], [5.767, 9.259, 21.915], [10.694, 11.014, 23.73], [4.077, 7.504, 17.241], [8.252, 11.013, 23.68], [8.294, 9.263, 21.723], [5.769, 2.26, 21.912], [9.701, 9.11, 17.457], [3.003, 11.01, 23.678], [0.435, 1.519, 16.749], [1.602, 0.455, 14.287], [3.047, 2.265, 21.723], [8.251, 5.83, 17.088], [3.045, 9.264, 21.718], [7.339, 0.426, 17.241], [5.445, 11.009, 23.728], [5.442, 7.507, 23.73], [1.669, 7.567, 20.125], [1.153, 5.768, 19.354], [1.633, 11.015, 22.205], [2.774, 9.244, 19.62], [8.296, 5.761, 21.725], [10.694, 7.512, 23.731], [2.401, 2.27, 18.249], [8.251, 7.516, 23.681], [2.081, 4.755, 14.084], [6.886, 4.009, 22.205], [7.878, 2.378, 19.495], [1.636, 4.016, 22.207], [2.635, 9.028, 17.604], [6.857, 6.947, 19.835], [8.298, 2.265, 21.724], [4.83, 1.705, 17.207], [8.255, 4.013, 23.682], [0.463, 2.768, 18.523], [4.295, 9.258, 23.303], [9.546, 9.262, 23.308], [5.074, 5.774, 19.771], [6.882, 7.509, 22.206], [9.549, 5.762, 23.309], [3.001, 7.514, 23.674], [4.301, 2.259, 23.306], [2.556, 6.154, 18.002], [5.301, 3.633, 17.189], [6.884, 11.01, 22.205], [0.517, 9.264, 21.918], [5.297, 9.037, 16.851], [6.82, 4.252, 20.176], [3.38, 6.811, 15.535], [0.68, 4.479, 17.501], [9.549, 2.264, 23.31], [9.241, 10.849, 16.854], [0.519, 2.268, 21.919], [3.046, 5.759, 21.721], [1.631, 7.513, 22.202], [3.894, 1.799, 14.567], [9.42, 1.375, 18.701], [0.517, 5.763, 21.916], [4.461, 3.8, 19.316], [6.116, 6.07, 13.495], [0.225, 2.01, 14.269], [4.347, 7.737, 19.4], [7.939, 5.028, 14.758], [3.322, 7.23, 12.246], [9.486, 3.484, 14.622], [7.232, 3.438, 17.93], [6.386, 9.391, 18.967], [2.164, 8.114, 13.9], [0.666, 6.778, 15.679], [5.918, 10.826, 15.382], [4.463, 4.166, 13.751], [6.356, 8.724, 14.094], [0.46, 5.083, 12.989], [2.728, 0.757, 16.631], [5.331, 5.818, 17.791], [8.537, 7.578, 15.275], [7.978, 1.503, 11.774]]}, "run_times": ["melt and quench of 2 cells with the learned potential PET-MAD, 64 runs (163 atoms): 2,840 to 6,545 s each on 4 vCPUs (AMD EPYC, Intel Xeon).", "r²SCAN relaxation, 112 runs (163 atoms): 130 to 1,193 s each on 16 vCPUs (AMD EPYC, Intel Xeon).", "HSE06 single point, 4 runs (163 atoms): 837 to 1,008 s each on 16 vCPUs (Intel Xeon)."]}